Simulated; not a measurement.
{"material": "amorphous Al₆₁Ba₃₄Si₅ oxynitride with 49% N", "family": "amorphous high-κ oxides", "design": {"base": "Al", "second": "Ba", "second_percent": 34, "third": "Si", "third_percent": 5, "fourth": null, "fourth_percent": 0, "nitrogen": 49}, "nominal_atomic_percent": {"Al": 29.21, "Ba": 16.28, "N": 25.54, "O": 26.58, "Si": 2.39}, "method": "One cell of this glass, which learned potentials quenched from the melt and DFT then relaxed. One cell's values scatter about the glass's. Springs kept the hot anions from pairing. So fast a quench leaves more disorder than a real glass has, and the composition may really crystallise or unmix. VASP then calculated the cells in r²SCAN+rVV10 at one k-point, without spin. A cell counts as relaxed if no force is over 0.15 eV/Å. A learned potential proposes how the ions follow a strain or a field, and directions in which it slides are pinned. That can leave one cell's modulus a fifth too high. The moduli are Voigt's averages, an upper bound. Neighbours are counted within 1.32 times the cation's usual distance to its three nearest anions, and their means are over the cations. The mean bond length averages each kind of bond's median. The formation energy is from the elements' crystals and molecules, whose runs had their own cutoff and k-meshes, with no correction. The electrons' responses are plain r²SCAN's. The spectrum is of independent electrons on a finer mesh, with the empty bands raised by HSE06's shift. Tauc's line is fitted where α is 30,000 to 200,000 per cm, and no gap is given where it ends well below the cells' lowest transitions. The index is at 633 nm, from ε∞ in a finite field, with that spectrum's dispersion.", "check_against_measurements": {"summary": "Against measurements on dense films and bulk glasses of oxides and oxynitrides, this method's mean error, and its root-mean-square error in a change, were: density 1% low and 5% (45 cases); Young's modulus 18% low and 21% (29 cases); index 1% high and 3% (34 cases); dielectric constant κ 3% low and 37% (76 cases); Tauc gap 13% low and 23% (31 cases, and 1 with no value). Over amorphous materials of all sorts, they were 1% high and 2% for 50 bond lengths, and 1% high and 13% for 53 coordination numbers. No formation energy or thermal conductivity was compared.", "properties": {"density": {"bar": "met", "least_change_taken_as_resolved": "12%"}, "Young's modulus": {"bar": "missed, with an error in a change of 21% (23% among films), against a bar of 11% and 64% for predicting no change", "least_change_taken_as_resolved": "26%"}, "refractive index": {"bar": "missed, with an error in a change of 4.1% among films, against a bar of 3.5% and 19% for predicting no change", "least_change_taken_as_resolved": "7%"}, "dielectric constant κ": {"bar": "missed, with an error in a change of 37% (45% among films), against a bar of 15% and 90% for predicting no change", "least_change_taken_as_resolved": "57%"}, "Tauc gap": {"bar": "missed, with an error in a change of 23%, against a bar of 9% and 39% for predicting no change", "least_change_taken_as_resolved": "26%"}, "mean bond length": {"bar": "missed, with an error in a change of 2.7% among films, against a bar of 2% and 22% for predicting no change", "least_change_taken_as_resolved": "4%"}, "mean coordination number": {"bar": "missed, with an error in a change of 13% (15% among films), against a bar of 10% and 69% for predicting no change", "least_change_taken_as_resolved": "17%"}}}, "atoms_in_the_cell": {"Al": 29, "Ba": 16, "N": 25, "O": 26, "Si": 2}, "density_g_per_cm3": 4.225, "youngs_modulus_gpa": 88.429, "mean_coordination": 4.894, "mean_bond_length_angstrom": 2.287, "formation_energy_ev_per_atom": -2.176, "bulk_modulus_gpa": 72.671, "shear_modulus_gpa": 34.085, "failures": [], "structure_from_the_learned_potential": {"cubic_cell_side_angstrom": 11.485, "positions_angstrom": {"Al": [[5.14, 1.876, 4.429], [4.381, 2.973, 2.296], [6.869, 0.603, 1.932], [8.476, 0.316, 7.171], [7.89, 7.563, 4.682], [7.659, 8.733, 6.864], [0.666, 4.089, 8.714], [6.264, 11.213, 6.061], [9.293, 2.817, 9.276], [6.11, 4.637, 4.317], [2.747, 7.321, 4.053], [3.411, 4.89, 4.431], [5.454, 7.251, 9.03], [10.684, 2.128, 6.416], [10.917, 10.777, 1.531], [9.304, 1.987, 0.967], [1.065, 5.149, 6.425], [4.487, 0.729, 1.101], [2.411, 4.955, 11.36], [10.943, 4.39, 0.043], [8.168, 2.084, 4.238], [8.106, 10.444, 4.201], [4.823, 6.839, 6.498], [11.366, 10.997, 4.717], [2.558, 5.841, 9.008], [3.307, 2.508, 10.113], [10.288, 9.026, 6.888], [6.252, 7.646, 11.418], [1.826, 10.317, 2.281]], "Ba": [[0.523, 3.549, 3.4], [6.267, 3.295, 11.142], [11.34, 8.05, 10.954], [8.97, 4.838, 6.238], [5.814, 3.649, 7.463], [10.998, 8.046, 3.648], [3.208, 8.22, 0.628], [1.269, 1.595, 0.684], [2.591, 1.644, 6.347], [4.774, 9.829, 3.665], [8.209, 5.549, 1.869], [4.834, 11.217, 9.422], [1.922, 8.269, 7.18], [0.096, 0.083, 9.151], [8.859, 6.343, 9.274], [8.181, 10.877, 10.666]], "N": [[6.677, 2.975, 4.899], [3.737, 2.403, 0.555], [2.393, 4.061, 9.672], [5.283, 1.316, 2.678], [9.9, 9.352, 1.3], [3.509, 6.088, 2.964], [0.504, 11.379, 3.007], [3.97, 6.594, 8.196], [6.064, 0.369, 0.18], [2.16, 8.745, 3.106], [6.396, 7.588, 7.502], [8.42, 7.846, 3.023], [7.402, 10.387, 2.495], [3.477, 3.048, 3.999], [4.741, 0.482, 5.566], [9.609, 1.546, 7.861], [6.945, 9.498, 5.34], [9.134, 7.695, 6.162], [0.966, 5.883, 8.053], [10.88, 3.551, 9.879], [1.696, 5.836, 4.904], [8.238, 1.757, 2.412], [0.394, 3.493, 6.839], [4.843, 5.243, 5.547], [5.662, 4.432, 2.411]], "O": [[9.789, 10.374, 4.389], [0.21, 0.772, 5.913], [4.794, 2.299, 9.24], [4.032, 5.308, 0.42], [10.332, 0.596, 0.459], [5.575, 7.087, 1.441], [2.056, 6.571, 10.604], [2.329, 1.063, 9.702], [10.28, 3.394, 1.356], [0.964, 10.185, 0.635], [8.89, 10.072, 7.452], [1.079, 4.44, 0.855], [0.177, 9.535, 5.827], [7.425, 5.845, 4.526], [11.103, 8.95, 8.484], [3.811, 7.919, 5.425], [8.156, 4.032, 8.613], [3.331, 10.949, 1.535], [5.193, 8.54, 10.307], [6.804, 0.087, 7.725], [10.056, 5.909, 0.024], [9.726, 2.68, 4.979], [7.907, 0.493, 5.347], [7.662, 8.507, 0.377], [8.555, 2.169, 10.797], [6.518, 6.342, 10.253]], "Si": [[4.701, 5.73, 1.868], [8.335, 9.054, 1.851]]}}, "structure_relaxed_by_dft": {"cubic_cell_side_angstrom": 11.433, "positions_angstrom": {"Al": [[5.035, 1.83, 4.418], [4.338, 2.947, 2.272], [6.821, 0.584, 1.918], [8.412, 0.303, 7.128], [7.824, 7.532, 4.666], [7.648, 8.687, 6.842], [0.655, 4.103, 8.672], [6.203, 11.101, 6.019], [9.261, 2.821, 9.248], [6.045, 4.589, 4.314], [2.697, 7.324, 4.045], [3.336, 4.879, 4.374], [5.449, 7.196, 8.985], [10.627, 2.125, 6.413], [10.864, 10.76, 1.521], [9.227, 1.992, 0.978], [1.032, 5.195, 6.384], [4.457, 0.721, 1.057], [2.429, 4.925, 11.297], [10.91, 4.372, 0.085], [8.07, 2.06, 4.244], [8.095, 10.382, 4.17], [4.782, 6.806, 6.455], [11.367, 10.969, 4.691], [2.533, 5.847, 8.956], [3.296, 2.485, 10.002], [10.274, 8.97, 6.866], [6.269, 7.587, 11.361], [1.817, 10.331, 2.235]], "Ba": [[0.507, 3.126, 3.512], [6.216, 3.352, 11.037], [11.309, 8.011, 10.96], [8.981, 4.854, 6.224], [5.834, 3.701, 7.442], [10.953, 7.977, 3.644], [3.227, 8.173, 0.666], [1.207, 1.652, 0.54], [2.643, 1.733, 6.58], [4.759, 9.753, 3.592], [8.179, 5.471, 1.904], [4.799, 11.118, 9.373], [2.03, 8.433, 7.255], [0.0, 0.018, 9.155], [8.865, 6.362, 9.255], [8.123, 10.827, 10.601]], "N": [[6.572, 2.919, 4.903], [3.717, 2.38, 0.496], [2.397, 4.052, 9.589], [5.223, 1.279, 2.659], [9.903, 9.3, 1.328], [3.513, 6.134, 2.945], [0.515, 11.424, 2.965], [3.952, 6.588, 8.153], [6.036, 0.354, 0.158], [2.127, 8.757, 3.081], [6.395, 7.52, 7.458], [8.382, 7.78, 3.012], [7.394, 10.323, 2.453], [3.425, 3.027, 3.959], [4.651, 0.408, 5.552], [9.546, 1.534, 7.836], [6.93, 9.404, 5.29], [9.115, 7.663, 6.13], [0.943, 5.915, 8.022], [10.856, 3.522, 9.863], [1.648, 5.834, 4.839], [8.159, 1.759, 2.419], [0.356, 3.529, 6.806], [4.764, 5.205, 5.519], [5.63, 4.391, 2.41]], "O": [[9.778, 10.361, 4.375], [0.275, 0.85, 5.84], [4.766, 2.264, 9.108], [4.046, 5.276, 0.418], [10.229, 0.6, 0.456], [5.6, 7.052, 1.443], [2.068, 6.548, 10.567], [2.305, 1.05, 9.506], [10.249, 3.358, 1.384], [0.947, 10.215, 0.591], [8.875, 10.021, 7.42], [1.106, 4.398, 0.844], [0.215, 9.526, 5.831], [7.371, 5.796, 4.539], [11.07, 8.924, 8.477], [3.774, 7.912, 5.416], [8.165, 4.061, 8.576], [3.334, 10.867, 1.463], [5.211, 8.494, 10.258], [6.75, 0.013, 7.686], [10.005, 5.873, 0.067], [9.637, 2.649, 4.979], [7.824, 0.466, 5.317], [7.711, 8.418, 0.336], [8.493, 2.204, 10.757], [6.498, 6.266, 10.205]], "Si": [[4.698, 5.707, 1.874], [8.332, 8.983, 1.836]]}}, "run_times": ["melt and quench on the learned potential PET-MAD-S 1.6 (with VASP's single points, to correct its pressure), 6 runs (98 to 103 atoms): 6,532 to 7,240 s each on 4 vCPUs (AMD EPYC).", "r²SCAN+rVV10 relaxation in VASP, 6 runs (98 to 103 atoms): 420 to 907 s each on 16 vCPUs (AMD EPYC, Intel Xeon).", "r²SCAN response to a field in VASP, 4 runs (98 to 103 atoms): 871 to 1,364 s each on 16 vCPUs (AMD EPYC, Intel Xeon).", "r²SCAN+rVV10 force constants in VASP, 4 runs (98 to 103 atoms): 489 to 737 s each on 16 vCPUs (AMD EPYC, Intel Xeon).", "r²SCAN+rVV10 elastic constants in VASP, 6 runs (98 to 103 atoms): 1,033 to 1,671 s each on 16 vCPUs (AMD EPYC).", "HSE06 levels in VASP, 4 runs (98 to 103 atoms): 181 to 297 s each on 16 vCPUs (AMD EPYC, Intel Xeon).", "r²SCAN optical spectrum in VASP, 4 runs (98 to 103 atoms): 629 to 1,316 s each on 16 vCPUs (AMD EPYC, Intel Xeon)."]}